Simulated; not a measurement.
{"material": "amorphous SiO₂/largely crystalline HfO₂ with an oxide layer of 50% Po and 50% Ta", "family": "dipole layers between amorphous silica and largely crystalline hafnia", "design": {"dopant": "Po", "codopant": "Ta", "share": 50}, "added_cations_1e14_per_cm2": {"Po": 3.63, "Ta": 3.63}, "method": "Learned potentials made this structure. NEP89 quenched the two films, and PET-MAD relaxed them, and then, with every mass set to 25 u, melted the middle of the stack at 5000 K, held it at 3200 K for 4.5 ps, cooled it to 1400 K in 9 ps and then to 100 K, and relaxed it. r²SCAN at 500 eV (PAW, Γ point, dipole correction) then relaxed it for up to 12 steps, towards 0.12 eV/Å. Atoms tagged 0 stayed where the potentials put them, and those tagged 2 moved as one body. The undoped stacks' and crystalline oxides' values were calculated beforehand in the DFT code, with the same PAW files. A threshold shift is the vacuum step of a blank, which is the same stack with a layer of HfO₂, less this stack's.", "check_against_measurements": "This method missed its check: for six elements, differences between mean shifts were 0.32 V off, where 0.25 was allowed and predicting no change gives 0.44. That supports a large change's direction, and not its size. The other quantities are unchecked. No measured shift was compared for Po.", "limits": "There is no silicon channel, gate metal or fixed charge, and the layer was put at the interface by hand. The potentials have no explicit long-range electrostatics. PET-MAD's energies favour large dipoles more than r²SCAN's do, so it probably exaggerates differences between layers. The slab's free faces can set its gap. The melt's height is fixed by an assumed volume for each oxide, which the added thickness mostly repeats.", "note": "This is one small glass. Its step scatters from glass to glass by 0.6 to 1.2 V, depending on the layer, so only the mean of many is a prediction. A state's shares are as the DFT code divides it among the atoms, and another division would give other shares.", "zero_of_the_shifts": "The blank only adds HfO₂ to HfO₂, which should shift nothing, yet its vacuum step lies 0.26 ± 0.05 V from that of the stack with no layer, for an unknown cause. So the zero of these shifts is unsure by about that much, and those from the blank were mostly more negative than the measured ones.", "threshold_shift_of_all_cells_V": {"mean": -0.796, "standard_error": 0.076, "cells": 125, "mean_from_the_stack_with_no_layer": -0.512}, "r2SCAN": {"vacuum_step_hafnia_less_silica_eV": -0.437, "slab_gap_eV": 2.788, "highest_filled_state_shares": {"O": 0.95, "Si": 0.0, "Hf": 0.04, "Po": 0.0, "Ta": 0.0}, "lowest_empty_state_shares": {"O": 0.47, "Si": 0.04, "Hf": 0.0, "Po": 0.48, "Ta": 0.0}, "threshold_shift_V": -1.404, "largest_force_left_eV_per_angstrom": 0.091, "dopants": {"Po": {"effective_coordination_number": 3.26, "oxygen_bond_angstrom": 2.033, "share_of_its_oxygens_on_Si": 0.69, "share_of_its_oxygens_on_Hf": 0.08}, "Ta": {"effective_coordination_number": 5.53, "oxygen_bond_angstrom": 1.967, "share_of_its_oxygens_on_Si": 0.11, "share_of_its_oxygens_on_Hf": 0.63}}, "Si_O_Si_bridges": 39, "oxygens_on_one_Si": 18, "O_O_bonds": 0}, "structure_from_the_learned_potentials": {"cell_angstrom": [10.5, 10.5, 30.0], "elements": "O Si O Si O O Si Si O Si O Si O O O O Si O O O O Si Si O O O Si O O O O O Si O O O O Si O O O O Si O O Si Si Si O O O Si O O Si O O O O O O Si Si O O O O O Si Si Si Si O Hf O O Hf O O O Hf Hf O O O Hf O Hf O Hf O O Hf O O O O Hf O O O O O Hf Hf O O Hf Hf O O Hf Hf O Hf O O Hf O O O O O O O O Hf O Hf O Hf O O O O O O Hf O O O Hf Hf Hf O O Po O O Po Ta O Ta Ta O O Po O O O O O O O O O O O Po Ta", "tags": "00111000011111000101011110011001010101110110101111110011011000000000001111222222211212111121222212111111212122222222212111122221112212121111211111111111111111111111111111", "positions_angstrom": [[10.264, 2.8, 5.539], [2.263, 7.018, 7.084], [5.407, 5.204, 12.292], [0.29, 7.246, 14.205], [3.971, 7.2, 11.137], [3.798, 2.827, 8.329], [10.419, 5.594, 7.579], [8.931, 3.667, 6.048], [3.517, 6.931, 6.081], [4.899, 6.754, 12.406], [6.908, 1.307, 10.189], [3.744, 2.549, 9.901], [7.332, 3.582, 11.398], [2.586, 9.151, 16.569], [2.628, 7.058, 8.664], [5.298, 7.05, 7.904], [6.586, 6.3, 8.497], [10.285, 0.34, 13.965], [7.691, 7.498, 8.562], [8.763, 6.49, 10.728], [1.378, 5.684, 6.9], [10.342, 1.041, 12.475], [6.684, 8.944, 17.223], [9.238, 2.411, 10.003], [0.402, 0.105, 11.264], [4.754, 1.205, 6.387], [3.985, 2.627, 6.724], [6.827, 10.187, 13.847], [5.393, 1.395, 15.145], [5.816, 10.239, 8.358], [1.142, 0.468, 6.17], [7.073, 7.37, 17.06], [9.658, 3.0, 8.609], [5.861, 9.602, 10.944], [2.437, 2.69, 6.176], [10.186, 4.581, 11.847], [10.167, 6.987, 8.356], [9.308, 5.902, 12.169], [4.897, 3.465, 10.53], [1.706, 7.982, 14.149], [7.506, 3.908, 5.262], [1.63, 8.388, 10.633], [5.676, 0.31, 9.868], [3.308, 9.922, 7.48], [4.177, 9.713, 14.044], [5.055, 7.336, 6.317], [0.588, 9.495, 10.085], [9.062, 7.437, 9.44], [6.328, 5.628, 9.934], [8.695, 1.297, 12.174], [9.539, 8.894, 9.968], [6.028, 4.467, 11.006], [1.452, 8.335, 6.576], [1.031, 9.946, 8.576], [2.546, 7.082, 10.295], [4.237, 1.003, 10.127], [5.306, 8.948, 6.094], [1.855, 5.703, 10.732], [8.184, 5.5, 13.27], [5.923, 6.235, 5.452], [10.247, 4.506, 8.762], [1.723, 9.815, 7.154], [6.281, 4.722, 6.023], [6.855, 5.044, 7.512], [4.933, 3.802, 6.095], [8.547, 2.899, 7.431], [9.44, 5.187, 6.358], [0.447, 2.175, 8.024], [0.943, 2.064, 6.455], [4.836, 10.209, 7.052], [5.451, 10.349, 14.754], [8.001, 2.177, 10.981], [2.787, 6.887, 19.309], [0.506, 10.491, 19.136], [0.528, 6.378, 24.675], [0.522, 8.82, 24.736], [9.277, 2.432, 24.314], [2.273, 6.428, 22.716], [4.023, 6.377, 24.673], [2.274, 1.18, 22.732], [2.273, 7.674, 24.305], [7.28, 5.9, 19.561], [2.214, 9.284, 19.159], [9.274, 9.152, 22.923], [0.622, 6.488, 17.179], [5.776, 2.432, 24.314], [7.595, 2.285, 20.323], [5.805, 3.254, 20.805], [5.75, 4.395, 19.183], [2.205, 8.202, 20.902], [5.771, 6.432, 22.715], [8.159, 9.625, 17.089], [0.526, 5.015, 23.198], [2.274, 3.898, 22.917], [7.525, 8.82, 24.738], [0.525, 3.577, 24.733], [7.08, 10.196, 21.03], [9.274, 7.676, 24.306], [4.26, 6.772, 13.856], [4.024, 9.146, 21.203], [7.441, 4.768, 21.162], [10.142, 7.193, 12.702], [4.233, 2.106, 20.599], [4.225, 5.598, 18.401], [4.024, 10.267, 23.214], [0.714, 9.778, 21.093], [9.277, 6.428, 22.719], [9.486, 3.314, 19.692], [7.526, 10.268, 23.216], [5.776, 3.903, 22.919], [7.526, 1.135, 24.691], [2.275, 2.43, 24.314], [0.524, 10.267, 23.215], [9.278, 3.898, 22.915], [7.528, 5.014, 23.196], [0.528, 1.133, 24.691], [4.022, 8.818, 24.734], [7.679, 0.57, 19.259], [4.026, 1.132, 24.69], [9.504, 1.479, 18.736], [3.99, 4.625, 21.163], [8.86, 5.587, 16.224], [1.697, 1.748, 19.353], [5.776, 9.156, 22.927], [7.528, 3.577, 24.729], [5.775, 1.184, 22.732], [5.774, 7.674, 24.305], [1.01, 1.134, 16.865], [9.227, 7.671, 17.112], [8.934, 7.105, 19.063], [4.024, 5.014, 23.197], [2.273, 9.153, 22.923], [5.476, 6.954, 19.34], [9.275, 1.179, 22.733], [0.543, 7.132, 20.817], [7.523, 6.38, 24.669], [6.692, 1.759, 17.758], [2.555, 3.216, 20.746], [0.546, 3.859, 20.903], [3.44, 6.811, 16.824], [4.024, 3.575, 24.73], [9.365, 8.076, 20.842], [3.411, 8.147, 15.047], [5.835, 8.644, 20.591], [9.178, 9.736, 19.707], [0.298, 3.712, 17.982], [1.653, 4.135, 12.123], [9.91, 3.124, 15.393], [0.215, 8.939, 17.76], [9.754, 1.17, 15.817], [5.64, 2.682, 16.573], [7.436, 7.49, 21.02], [0.234, 4.702, 16.282], [1.984, 7.88, 17.777], [7.042, 3.43, 15.299], [8.446, 4.542, 18.691], [7.405, 9.196, 12.197], [1.955, 3.877, 16.12], [6.196, 9.499, 18.697], [0.567, 5.662, 14.586], [0.724, 2.34, 12.649], [9.717, 7.962, 15.162], [2.326, 2.893, 10.573], [3.868, 2.14, 17.187], [5.167, 4.558, 16.738], [5.604, 9.345, 16.068], [6.332, 7.561, 12.544], [2.855, 4.057, 18.837], [7.143, 5.421, 15.113], [2.122, 2.663, 17.629]]}, "structure_after_r2SCAN": {"cell_angstrom": [10.5, 10.5, 30.0], "elements": "O Si O Si O O Si Si O Si O Si O O O O Si O O O O Si Si O O O Si O O O O O Si O O O O Si O O O O Si O O Si Si Si O O O Si O O Si O O O O O O Si Si O O O O O Si Si Si Si O Hf O O Hf O O O Hf Hf O O O Hf O Hf O Hf O O Hf O O O O Hf O O O O O Hf Hf O O Hf Hf O O Hf Hf O Hf O O Hf O O O O O O O O Hf O Hf O Hf O O O O O O Hf O O O Hf Hf Hf O O Po O O Po Ta O Ta Ta O O Po O O O O O O O O O O O Po Ta", "tags": "00111000011111000101011110011001010101110110101111110011011000000000001111222222211212111121222212111111212122222222212111122221112212121111211111111111111111111111111111", "positions_angstrom": [[10.264, 2.8, 5.539], [2.263, 7.018, 7.084], [5.425, 5.324, 12.304], [0.142, 7.397, 13.966], [4.063, 7.338, 11.031], [3.798, 2.827, 8.329], [10.419, 5.594, 7.579], [8.931, 3.667, 6.048], [3.517, 6.931, 6.081], [4.882, 6.877, 12.362], [6.868, 1.456, 10.03], [3.719, 2.558, 9.912], [7.272, 3.601, 11.409], [2.449, 9.358, 16.324], [2.628, 7.058, 8.664], [5.298, 7.05, 7.904], [6.586, 6.3, 8.497], [10.106, 0.386, 13.918], [7.691, 7.498, 8.562], [8.702, 6.409, 10.6], [1.378, 5.684, 6.9], [10.269, 1.047, 12.435], [6.46, 9.12, 16.925], [9.233, 2.466, 10.016], [0.378, 0.115, 11.242], [4.754, 1.205, 6.387], [3.985, 2.627, 6.724], [6.725, 10.418, 13.729], [5.131, 1.633, 14.816], [5.816, 10.239, 8.358], [1.142, 0.468, 6.17], [6.858, 7.562, 16.673], [9.658, 3.0, 8.609], [6.077, 9.683, 10.918], [2.437, 2.69, 6.176], [10.217, 4.618, 11.712], [10.167, 6.987, 8.356], [9.295, 5.91, 12.04], [4.789, 3.528, 10.615], [1.526, 8.193, 13.956], [7.506, 3.908, 5.262], [1.649, 8.408, 10.623], [5.708, 0.353, 9.852], [3.308, 9.922, 7.48], [4.054, 9.888, 13.711], [5.055, 7.336, 6.317], [0.584, 9.493, 10.084], [9.056, 7.442, 9.416], [6.274, 5.617, 9.913], [8.614, 1.255, 12.065], [9.539, 8.881, 9.974], [5.974, 4.502, 11.029], [1.452, 8.335, 6.576], [1.031, 9.946, 8.576], [2.596, 7.122, 10.293], [4.257, 1.021, 10.145], [5.306, 8.948, 6.094], [2.016, 5.743, 10.854], [8.17, 5.55, 13.131], [5.923, 6.235, 5.452], [10.247, 4.506, 8.762], [1.723, 9.815, 7.154], [6.281, 4.722, 6.023], [6.855, 5.044, 7.512], [4.933, 3.802, 6.095], [8.547, 2.899, 7.431], [9.44, 5.187, 6.358], [0.447, 2.175, 8.024], [0.943, 2.064, 6.455], [4.836, 10.209, 7.052], [5.262, 10.574, 14.492], [7.949, 2.222, 10.93], [2.586, 7.058, 19.01], [0.319, 10.66, 18.826], [0.308, 6.567, 24.353], [0.303, 9.008, 24.414], [9.058, 2.62, 23.992], [2.054, 6.616, 22.394], [3.803, 6.565, 24.351], [2.055, 1.368, 22.41], [2.054, 7.862, 23.983], [7.078, 6.041, 19.254], [1.986, 9.442, 18.865], [9.054, 9.341, 22.601], [0.408, 6.675, 16.898], [5.557, 2.62, 23.992], [7.384, 2.429, 19.969], [5.583, 3.407, 20.51], [5.548, 4.52, 18.847], [1.976, 8.374, 20.618], [5.551, 6.62, 22.393], [7.933, 9.818, 16.805], [0.307, 5.203, 22.876], [2.055, 4.086, 22.595], [7.306, 9.008, 24.416], [0.305, 3.765, 24.41], [6.886, 10.326, 20.714], [9.055, 7.864, 23.984], [4.109, 6.893, 13.744], [3.81, 9.268, 20.88], [7.217, 4.905, 20.842], [10.063, 7.29, 12.44], [4.008, 2.27, 20.289], [4.018, 5.761, 18.119], [3.805, 10.455, 22.892], [0.507, 9.957, 20.787], [9.058, 6.616, 22.397], [9.27, 3.448, 19.372], [7.306, 10.456, 22.894], [5.556, 4.091, 22.597], [7.306, 1.323, 24.369], [2.056, 2.618, 23.992], [0.305, 10.455, 22.893], [9.059, 4.086, 22.593], [7.308, 5.202, 22.874], [0.308, 1.321, 24.369], [3.803, 9.007, 24.412], [7.463, 0.7, 18.938], [3.806, 1.321, 24.368], [9.273, 1.634, 18.311], [3.789, 4.795, 20.831], [8.666, 5.755, 15.979], [1.465, 1.923, 19.07], [5.556, 9.345, 22.605], [7.309, 3.765, 24.407], [5.556, 1.372, 22.41], [5.554, 7.863, 23.983], [0.834, 1.303, 16.584], [9.024, 7.859, 16.812], [8.689, 7.306, 18.735], [3.805, 5.202, 22.875], [2.054, 9.341, 22.601], [5.282, 7.102, 19.022], [9.056, 1.367, 22.411], [0.306, 7.316, 20.48], [7.303, 6.568, 24.347], [6.508, 1.877, 17.398], [2.333, 3.377, 20.462], [0.319, 4.008, 20.588], [3.233, 6.986, 16.542], [3.804, 3.764, 24.408], [9.134, 8.26, 20.548], [3.256, 8.382, 14.798], [5.63, 8.768, 20.321], [8.994, 9.924, 19.386], [0.118, 3.873, 17.7], [1.612, 4.109, 12.106], [9.696, 3.293, 15.159], [0.018, 9.142, 17.397], [9.525, 1.369, 15.688], [5.451, 2.873, 16.286], [7.234, 7.612, 20.712], [0.023, 4.867, 16.035], [1.794, 8.054, 17.481], [6.891, 3.572, 15.031], [8.264, 4.699, 18.388], [7.462, 9.262, 12.3], [1.753, 4.02, 15.824], [5.984, 9.63, 18.41], [0.44, 5.817, 14.332], [0.628, 2.36, 12.625], [9.459, 8.088, 14.817], [2.273, 2.886, 10.549], [3.696, 2.311, 16.919], [5.001, 4.765, 16.407], [5.352, 9.578, 15.815], [6.299, 7.692, 12.644], [2.65, 4.22, 18.541], [6.983, 5.547, 14.85], [1.945, 2.831, 17.338]]}, "run_times": ["melt and quench of 2 cells with the learned potential PET-MAD, 64 runs (170 atoms): 2,126 to 9,686 s each on 4 vCPUs (AMD EPYC, Intel Xeon).", "r²SCAN relaxation, 126 runs (170 atoms): 477 to 2,727 s each on 16 vCPUs (AMD EPYC, Intel Xeon).", "HSE06 single point, 4 runs (170 atoms): 732 to 1,342 s each on 16 vCPUs (AMD EPYC, Intel Xeon)."]}